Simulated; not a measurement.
{"formula": "MoO3·H2O", "space_group": "P-1", "property": "band gap", "method": {"name": "HSE06, without phonons or spin–orbit coupling, but for the values that name the coupling", "program": "dft"}, "notes": ["HSE06's band edges were sought on its k-mesh, at points where the ground state's bands lie at or near their edges, and where its own levels pointed to a narrower gap. So a place that symmetry doesn't fix is usually taken from those bands, and is only rough.", "Coordinates of k are in the reciprocal axes of the conventional cell."], "caution": "The crystal's structure or ground state is in some doubt; see the notes after the results.", "structure": {"cell": {"a": 3.682, "b": 6.419, "c": 7.452, "alpha": 63.08, "beta": 79.68, "gamma": 75.7}, "sites": [["Mo", "2i", 0.246, 0.3329, 0.2102], ["O", "2i", 0.0963, 0.7109, 0.1902], ["O", "2i", 0.1822, 0.2351, 0.465], ["O", "2i", 0.266, 0.5709, 0.8689], ["O", "2i", 0.3779, 0.0805, 0.1749], ["H", "2i", 0.0251, 0.2662, 0.6902], ["H", "2i", 0.2679, 0.8225, 0.1285]], "relaxed_in": "r²SCAN+rVV10", "starting_structure": "a calculated one from the Materials Project"}, "values": {"band_gap_eV": 4.68, "gap_type": "indirect", "valence_top_at": "near k = (0.53, 0.21, 0.49)", "conduction_bottom_at": "near k = (0.43, 0.47, 0.03)", "least_direct_gap_eV": 4.75, "least_direct_gap_at": "near k = (0.53, 0.21, 0.49)", "band_gap_with_spin_orbit_eV": 4.67}, "ground_state": {"method": "r²SCAN+rVV10", "program": "dft", "energy_above_hull_meV_per_atom": 23, "band_gap_eV": 3.5, "magnetic_order": "none"}, "notes_on_the_results": {"notes": ["The gap with spin–orbit coupling is HSE06's, less the 0.01 eV that the coupling takes from the gap in r²SCAN on this structure.", "The remaining notes are on the crystal's structure and ground state.", "Learned potentials relaxed some other structures of this formula and put them higher, and DFT didn't calculate them, so one may still be lower."], "on_the_method": {"known_error": "In our tests on 35 oxides of early transition metals to which it gave over 4 eV, HSE06's gap was always wider than the measured one, mostly an edge of absorption, by 1.0 eV on average."}}, "run_times": {"this_property": ["HSE06 single point with band energies (14 atoms, 45 k-points, bands at 10 k-points): 20 s on 16 vCPUs (Intel Xeon).", "r²SCAN single point (14 atoms, 72 k-points): 5 s on 4 vCPUs (AMD EPYC).", "r²SCAN single point (14 atoms, 288 k-points): 13 s on 16 vCPUs (Intel Xeon).", "r²SCAN single point with band energies (14 atoms, 72 k-points, bands at 251 k-points): 7 s on 16 vCPUs (Intel Xeon).", "r²SCAN single point with band energies, 2 runs (14 atoms, 72 k-points): 5 s (bands at 15 k-points) and 7 s (bands at 45 k-points) on 4 vCPUs (AMD EPYC).", "r²SCAN+SOC single point with band energies (14 atoms, 72 k-points, with a search for the band edges over many further k-points): 8 s on 16 vCPUs (AMD EPYC).", "Together these used 14 vCPU-minutes.", "Of these, the runs added for a study of the band edges with spin–orbit coupling (methods run: r²SCAN, r²SCAN+SOC) used 8.6 vCPU-minutes.", "A calculation may also rest on runs that weren't added for it."]}}